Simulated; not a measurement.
{"formula": "Nb4Ir5In", "space_group": "P4/mmm", "property": "electric field gradients and quadrupole couplings", "method": {"name": "r²SCAN", "program": "dft", "known_error": "These runs use's own PAW data, which differ from the ground state's."}, "notes": ["The gradients are for atoms at rest. Vzz is the tensor's principal value of largest size. A coupling is the size of eQVzz/h, for the isotope's tabulated quadrupole moment Q (Stone, IAEA, INDC(NDS)-0833, 2021). A site's number counts its element's sites in the structure's order.", "Spin–orbit coupling is left out, which can move the gradients at and beside Ir and In. In our tests it moved some heavy elements' by next to nothing, and Bi's in Bi₂Se₃ by over half."], "caution": "Some of these results are doubtful; see the notes after them.", "structure": {"cell": {"a": 2.896, "c": 19.128}, "sites": [["Nb", "2g", 0, 0, 0.0999], ["Nb", "2g", 0, 0, 0.3001], ["Ir", "1c", 0.5, 0.5, 0], ["Ir", "2h", 0.5, 0.5, 0.1997], ["Ir", "2h", 0.5, 0.5, 0.3963], ["In", "1b", 0, 0, 0.5]], "relaxed_in": "r²SCAN", "starting_structure": "a calculated one from the Alexandria database"}, "values": {"sites": {"Nb1": {"Vzz_1e21_V_per_m2": -0.22, "asymmetry": 0.0, "isotope": "93Nb", "quadrupole_coupling_size_MHz": 1.67, "highest_NQR_line_MHz": 0.278}, "Nb2": {"Vzz_1e21_V_per_m2": -0.52, "asymmetry": 0.0, "isotope": "93Nb", "quadrupole_coupling_size_MHz": 4.03, "highest_NQR_line_MHz": 0.672}, "Ir1": {"Vzz_1e21_V_per_m2": 5.41, "asymmetry": 0.0, "Vzz_axis": "along c", "isotope": "191Ir", "quadrupole_coupling_size_MHz": 107, "highest_NQR_line_MHz": 53.4}, "Ir2": {"Vzz_1e21_V_per_m2": 4.91, "asymmetry": 0.0, "Vzz_axis": "along c", "isotope": "191Ir", "quadrupole_coupling_size_MHz": 96.8, "highest_NQR_line_MHz": 48.4}, "Ir3": {"Vzz_1e21_V_per_m2": 15.7, "asymmetry": 0.0, "Vzz_axis": "along c", "isotope": "191Ir", "quadrupole_coupling_size_MHz": 310, "highest_NQR_line_MHz": 155}, "In": {"Vzz_1e21_V_per_m2": -2.8, "asymmetry": 0.0, "isotope": "115In", "quadrupole_coupling_size_MHz": 52.2, "highest_NQR_line_MHz": 8.7}}}, "ground_state": {"method": "r²SCAN", "program": "dft", "energy_above_hull_meV_per_atom": 42, "magnetic_order": "none"}, "notes_on_the_results": {"notes": ["At Ir2, a coarser mesh of k-points changes the gradient by 8%.", "By Löwdin's projections in the DFT code, Ir1's d orbitals hold 7.91 electrons, and dxy + dx²−y² − (dxz + dyz)/2 − dz² is 0.00, with z along the axis of Vzz; Ir2's d orbitals hold 7.91 electrons, and dxy + dx²−y² − (dxz + dyz)/2 − dz² is −0.03, with z along the axis of Vzz; Ir3's d orbitals hold 8.05 electrons, and dxy + dx²−y² − (dxz + dyz)/2 − dz² is −0.06, with z along the axis of Vzz. These counts move charge from anions to cations, so they compare only between sites with like neighbours, and to about 0.03 electron. A positive imbalance makes Vzz more positive, but uneven p orbitals, which aren't counted, often outweigh it.", "The gradient at Ir1, Ir2 and Ir3 is less sure than the known error says.", "At Nb1, Nb2 and In, a coarser mesh of k-points may change the gradient by up to a quarter, or by 0.04 × 10²¹ V/m² where it is small."]}, "run_times": {"this_property": ["r²SCAN single point with electric field gradients (10 atoms, 2,352 k-points): 2.9 min on 4 vCPUs (Intel Xeon).", "r²SCAN single point with electric field gradients on a coarser k-mesh as a check (10 atoms, 1,156 k-points): 28 s on 4 vCPUs (Intel Xeon).", "r²SCAN single point (10 atoms, 576 k-points): 31 s on 4 vCPUs (AMD EPYC).", "Together these used 16 vCPU-minutes."]}}